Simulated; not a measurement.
{"material": "amorphous Nb₀.₆P₀.₄O₂.₅ on 4H-SiC", "family": "amorphous insulators on GaN and silicon carbide", "design": {"channel": "4H-SiC", "host": "Nb", "guest": "P", "share": 0.4, "nitrogen": 0}, "what": "one periodic stack of amorphous Nb₀.₆P₀.₄O₂.₅ and 4H-SiC(0001), with two interfaces", "formula": "Nb17C120H24O82P11Si120", "method": "Quenched from the melt with the learned potential PET-MAD, and partly relaxed in r²SCAN with the channel's inner planes held. The barriers use this stack's line-up, HSE06 edges for the channel, and dielectric-dependent PBE0 edges for the vibrating glass. The channel is two mirrored halves, whose backs are capped with hydrogen and face each other across a gap.", "check_against_measurements": {"summary": "Barriers for holes were compared with 18 photoemission values from three groups, mostly of simple oxides on GaN. A change of insulator within one group's values was 0.63 eV off, against 1.03 eV for predicting no change, but among the metal oxides alone it was hardly better than predicting no change. Barriers for electrons failed the same check (1.6 eV off, no better than no change), and oxynitrides, the interface's own dipole and the other properties are unchecked.", "properties": {"barrier for holes": {"bar": "missed, with an error in a change of 0.63 eV, where 0.5 was allowed and predicting no change gives 1.03", "least_change_taken_as_resolved": "0.65 eV"}}, "failed": {"barrier for electrons": "an error in a change of 1.63 eV, against a bar of 0.50 and 1.60 for predicting no change"}}, "known_limit": "Against 12 measured cases on GaN and SiC, ten of this method's conduction edges were within about 0.8 eV, as often high as low. MgO's was about 3 eV too low, and that of an oxide of Al and Ti 1.5 eV too high. So a change in the barrier for electrons between insulators was no better than predicting none.", "caveats": ["By our own rule, a cell is partly crystallised if its cations' strongest Bragg peak is over half a perfect crystal's. Glassy ones have 0.15 to 0.4 of it, and some lie between.", "The hybrid's gaps of these glasses can miss those of real films by about 2 eV either way. Silica's is 9.9 eV against a measured 8.9 (Afanas'ev and Stesmans, 2000), and MgO's barriers on GaN are 2.3 eV for holes and 0.1 for electrons, against a measured 1.2 and 2.8 (Supardan and colleagues, 2019)."], "quench_ps": 13.8, "partly_crystallised": false, "strongest_bragg_peak_of_the_cations": 0.236, "barriers_ev": {"electrons": 0.196, "holes": 2.426}, "r2scan_gap_at_one_k_point_ev": 1.022, "largest_force_left_ev_angstrom": 0.086, "structure_from_learned_potential": {"lattice_angstrom": [[9.228, 5.328, 0.0], [-9.228, 5.328, 0.0], [0.0, 0.0, 49.1]], "sites_fractional": [["Si", 0.9928, 0.4982, 0.5586], ["Si", 0.1723, 0.8374, 0.5568], ["Si", 0.9978, 0.0036, 0.5584], ["Si", 0.17, 0.3411, 0.5613], ["Si", 0.3354, 0.671, 0.5571], ["Si", 0.3416, 0.1758, 0.5593], ["Si", 0.5068, 0.5005, 0.5573], ["Si", 0.6718, 0.8362, 0.5564], ["Si", 0.4999, 0.9998, 0.5569], ["Si", 0.6645, 0.33, 0.5555], ["Si", 0.8407, 0.6672, 0.5589], ["Si", 0.8314, 0.1606, 0.5575], ["C", 0.1643, 0.6651, 0.5455], ["C", 0.3362, 0.0052, 0.5451], ["C", 0.169, 0.1714, 0.5479], ["C", 0.3371, 0.5035, 0.5467], ["C", 0.5026, 0.8346, 0.5447], ["C", 0.5013, 0.3347, 0.5433], ["C", 0.6733, 0.6692, 0.5459], ["C", 0.8356, 0.0007, 0.5432], ["C", 0.6673, 0.1636, 0.5448], ["C", 0.832, 0.5, 0.5445], ["C", 0.0039, 0.8376, 0.5465], ["C", 0.9996, 0.3335, 0.5473], ["Si", 0.1657, 0.6658, 0.5068], ["Si", 0.3339, 0.0015, 0.5067], ["Si", 0.1671, 0.168, 0.5079], ["Si", 0.3336, 0.5002, 0.5073], ["Si", 0.5005, 0.8336, 0.5064], ["Si", 0.4997, 0.3333, 0.506], ["Si", 0.6682, 0.6668, 0.5069], ["Si", 0.8339, 0.0002, 0.5059], ["Si", 0.6666, 0.1655, 0.5064], ["Si", 0.8331, 0.5004, 0.5064], ["Si", 0.0004, 0.8342, 0.5071], ["Si", 0.0003, 0.3334, 0.5076], ["C", 0.1667, 0.5, 0.4941], ["C", 0.3333, 0.8333, 0.4941], ["C", 0.1667, 1.0, 0.4941], ["C", 0.3333, 0.3333, 0.4941], ["C", 0.5, 0.6667, 0.4941], ["C", 0.5, 0.1667, 0.4941], ["C", 0.6667, 0.5, 0.4941], ["C", 0.8333, 0.8333, 0.4941], ["C", 0.6667, 1.0, 0.4941], ["C", 0.8333, 0.3333, 0.4941], ["C", 0.0, 0.6667, 0.4941], ["C", 0.0, 0.1667, 0.4941], ["Si", 0.1667, 0.5, 0.4556], ["Si", 0.3333, 0.8333, 0.4556], ["Si", 0.1667, 1.0, 0.4556], ["Si", 0.3333, 0.3333, 0.4556], ["Si", 0.5, 0.6667, 0.4556], ["Si", 0.5, 0.1667, 0.4556], ["Si", 0.6667, 0.5, 0.4556], ["Si", 0.8333, 0.8333, 0.4556], ["Si", 0.6667, 1.0, 0.4556], ["Si", 0.8333, 0.3333, 0.4556], ["Si", 0.0, 0.6667, 0.4556], ["Si", 0.0, 0.1667, 0.4556], ["C", 0.1667, 0.6667, 0.4427], ["C", 0.3333, 0.0, 0.4427], ["C", 0.1667, 0.1667, 0.4427], ["C", 0.3333, 0.5, 0.4427], ["C", 0.5, 0.8333, 0.4427], ["C", 0.5, 0.3333, 0.4427], ["C", 0.6667, 0.6667, 0.4427], ["C", 0.8333, 0.0, 0.4427], ["C", 0.6667, 0.1667, 0.4427], ["C", 0.8333, 0.5, 0.4427], ["C", 0.0, 0.8333, 0.4427], ["C", 0.0, 0.3333, 0.4427], ["Si", 0.1667, 0.6667, 0.4043], ["Si", 0.3333, 0.0, 0.4043], ["Si", 0.1667, 0.1667, 0.4043], ["Si", 0.3333, 0.5, 0.4043], ["Si", 0.5, 0.8333, 0.4043], ["Si", 0.5, 0.3333, 0.4043], ["Si", 0.6667, 0.6667, 0.4043], ["Si", 0.8333, 0.0, 0.4043], ["Si", 0.6667, 0.1667, 0.4043], ["Si", 0.8333, 0.5, 0.4043], ["Si", 0.0, 0.8333, 0.4043], ["Si", 0.0, 0.3333, 0.4043], ["C", 1.0, 0.5, 0.3916], ["C", 0.1667, 0.8333, 0.3916], ["C", 0.0, 0.0, 0.3916], ["C", 0.1667, 0.3333, 0.3916], ["C", 0.3333, 0.6667, 0.3916], ["C", 0.3333, 0.1667, 0.3916], ["C", 0.5, 0.5, 0.3916], ["C", 0.6667, 0.8333, 0.3916], ["C", 0.5, 1.0, 0.3916], ["C", 0.6667, 0.3333, 0.3916], ["C", 0.8333, 0.6667, 0.3916], ["C", 0.8333, 0.1667, 0.3916], ["Si", 1.0, 0.5, 0.353], ["Si", 0.1667, 0.8333, 0.353], ["Si", 0.0, 0.0, 0.353], ["Si", 0.1667, 0.3333, 0.353], ["Si", 0.3333, 0.6667, 0.353], ["Si", 0.3333, 0.1667, 0.353], ["Si", 0.5, 0.5, 0.353], ["Si", 0.6667, 0.8333, 0.353], ["Si", 0.5, 1.0, 0.353], ["Si", 0.6667, 0.3333, 0.353], ["Si", 0.8333, 0.6667, 0.353], ["Si", 0.8333, 0.1667, 0.353], ["C", 0.1667, 0.6667, 0.3402], ["C", 0.3333, 0.0, 0.3402], ["C", 0.1667, 0.1667, 0.3402], ["C", 0.3333, 0.5, 0.3402], ["C", 0.5, 0.8333, 0.3402], ["C", 0.5, 0.3333, 0.3402], ["C", 0.6667, 0.6667, 0.3402], ["C", 0.8333, 0.0, 0.3402], ["C", 0.6667, 0.1667, 0.3402], ["C", 0.8333, 0.5, 0.3402], ["C", 0.0, 0.8333, 0.3402], ["C", 0.0, 0.3333, 0.3402], ["H", 0.1667, 0.6667, 0.3184], ["H", 0.3333, 0.0, 0.3184], ["H", 0.1667, 0.1667, 0.3184], ["H", 0.3333, 0.5, 0.3184], ["H", 0.5, 0.8333, 0.3184], ["H", 0.5, 0.3333, 0.3184], ["H", 0.6667, 0.6667, 0.3184], ["H", 0.8333, 0.0, 0.3184], ["H", 0.6667, 0.1667, 0.3184], ["H", 0.8333, 0.5, 0.3184], ["H", 0.0, 0.8333, 0.3184], ["H", 0.0, 0.3333, 0.3184], ["Si", 0.996, 0.5034, 0.9991], ["Si", 0.1708, 0.8355, 0.9993], ["Si", 0.9966, 0.0034, 0.9981], ["Si", 0.1652, 0.3357, 0.0007], ["Si", 0.333, 0.6612, 0.9997], ["Si", 0.3352, 0.1731, 0.9999], ["Si", 0.5051, 0.5021, 0.0024], ["Si", 0.6696, 0.8378, 0.9985], ["Si", 0.5005, 0.0058, 0.9995], ["Si", 0.6641, 0.3364, 0.0013], ["Si", 0.8335, 0.6674, 0.9997], ["Si", 0.8284, 0.168, 0.9993], ["C", 0.168, 0.6662, 0.0121], ["C", 0.3333, 0.0039, 0.0124], ["C", 0.1649, 0.1684, 0.0119], ["C", 0.3338, 0.4994, 0.0133], ["C", 0.498, 0.8331, 0.0108], ["C", 0.4995, 0.3343, 0.0147], ["C", 0.6697, 0.6724, 0.013], ["C", 0.8326, 0.0033, 0.0127], ["C", 0.6656, 0.1696, 0.0134], ["C", 0.8322, 0.5016, 0.0135], ["C", 0.0021, 0.837, 0.0112], ["C", 0.998, 0.3357, 0.0119], ["Si", 0.1669, 0.6664, 0.0509], ["Si", 0.3334, 0.0009, 0.0509], ["Si", 0.1659, 0.1666, 0.0508], ["Si", 0.3331, 0.5, 0.0516], ["Si", 0.4996, 0.8332, 0.0505], ["Si", 0.5, 0.333, 0.0521], ["Si", 0.668, 0.6684, 0.0512], ["Si", 0.8332, 0.0005, 0.0508], ["Si", 0.6666, 0.1671, 0.0514], ["Si", 0.8333, 0.5002, 0.0514], ["Si", 0.0004, 0.8342, 0.0504], ["Si", 0.9991, 0.3335, 0.0508], ["C", 0.1667, 0.5, 0.064], ["C", 0.3333, 0.8333, 0.064], ["C", 0.1667, 1.0, 0.064], ["C", 0.3333, 0.3333, 0.064], ["C", 0.5, 0.6667, 0.064], ["C", 0.5, 0.1667, 0.064], ["C", 0.6667, 0.5, 0.064], ["C", 0.8333, 0.8333, 0.064], ["C", 0.6667, 1.0, 0.064], ["C", 0.8333, 0.3333, 0.064], ["C", 0.0, 0.6667, 0.064], ["C", 0.0, 0.1667, 0.064], ["Si", 0.1667, 0.5, 0.1026], ["Si", 0.3333, 0.8333, 0.1026], ["Si", 0.1667, 1.0, 0.1026], ["Si", 0.3333, 0.3333, 0.1026], ["Si", 0.5, 0.6667, 0.1026], ["Si", 0.5, 0.1667, 0.1026], ["Si", 0.6667, 0.5, 0.1026], ["Si", 0.8333, 0.8333, 0.1026], ["Si", 0.6667, 1.0, 0.1026], ["Si", 0.8333, 0.3333, 0.1026], ["Si", 0.0, 0.6667, 0.1026], ["Si", 0.0, 0.1667, 0.1026], ["C", 0.1667, 0.6667, 0.1154], ["C", 0.3333, 0.0, 0.1154], ["C", 0.1667, 0.1667, 0.1154], ["C", 0.3333, 0.5, 0.1154], ["C", 0.5, 0.8333, 0.1154], ["C", 0.5, 0.3333, 0.1154], ["C", 0.6667, 0.6667, 0.1154], ["C", 0.8333, 0.0, 0.1154], ["C", 0.6667, 0.1667, 0.1154], ["C", 0.8333, 0.5, 0.1154], ["C", 0.0, 0.8333, 0.1154], ["C", 0.0, 0.3333, 0.1154], ["Si", 0.1667, 0.6667, 0.1539], ["Si", 0.3333, 0.0, 0.1539], ["Si", 0.1667, 0.1667, 0.1539], ["Si", 0.3333, 0.5, 0.1539], ["Si", 0.5, 0.8333, 0.1539], ["Si", 0.5, 0.3333, 0.1539], ["Si", 0.6667, 0.6667, 0.1539], ["Si", 0.8333, 0.0, 0.1539], ["Si", 0.6667, 0.1667, 0.1539], ["Si", 0.8333, 0.5, 0.1539], ["Si", 0.0, 0.8333, 0.1539], ["Si", 0.0, 0.3333, 0.1539], ["C", 1.0, 0.5, 0.1666], ["C", 0.1667, 0.8333, 0.1666], ["C", 0.0, 0.0, 0.1666], ["C", 0.1667, 0.3333, 0.1666], ["C", 0.3333, 0.6667, 0.1666], ["C", 0.3333, 0.1667, 0.1666], ["C", 0.5, 0.5, 0.1666], ["C", 0.6667, 0.8333, 0.1666], ["C", 0.5, 1.0, 0.1666], ["C", 0.6667, 0.3333, 0.1666], ["C", 0.8333, 0.6667, 0.1666], ["C", 0.8333, 0.1667, 0.1666], ["Si", 1.0, 0.5, 0.2051], ["Si", 0.1667, 0.8333, 0.2051], ["Si", 0.0, 0.0, 0.2051], ["Si", 0.1667, 0.3333, 0.2051], ["Si", 0.3333, 0.6667, 0.2051], ["Si", 0.3333, 0.1667, 0.2051], ["Si", 0.5, 0.5, 0.2051], ["Si", 0.6667, 0.8333, 0.2051], ["Si", 0.5, 1.0, 0.2051], ["Si", 0.6667, 0.3333, 0.2051], ["Si", 0.8333, 0.6667, 0.2051], ["Si", 0.8333, 0.1667, 0.2051], ["C", 0.1667, 0.6667, 0.218], ["C", 0.3333, 0.0, 0.218], ["C", 0.1667, 0.1667, 0.218], ["C", 0.3333, 0.5, 0.218], ["C", 0.5, 0.8333, 0.218], ["C", 0.5, 0.3333, 0.218], ["C", 0.6667, 0.6667, 0.218], ["C", 0.8333, 0.0, 0.218], ["C", 0.6667, 0.1667, 0.218], ["C", 0.8333, 0.5, 0.218], ["C", 0.0, 0.8333, 0.218], ["C", 0.0, 0.3333, 0.218], ["H", 0.1667, 0.6667, 0.2398], ["H", 0.3333, 0.0, 0.2398], ["H", 0.1667, 0.1667, 0.2398], ["H", 0.3333, 0.5, 0.2398], ["H", 0.5, 0.8333, 0.2398], ["H", 0.5, 0.3333, 0.2398], ["H", 0.6667, 0.6667, 0.2398], ["H", 0.8333, 0.0, 0.2398], ["H", 0.6667, 0.1667, 0.2398], ["H", 0.8333, 0.5, 0.2398], ["H", 0.0, 0.8333, 0.2398], ["H", 0.0, 0.3333, 0.2398], ["O", 0.6141, 0.3288, 0.8457], ["Nb", 0.1045, 0.2293, 0.8382], ["O", 0.7594, 0.473, 0.6263], ["O", 0.8243, 0.8624, 0.9153], ["O", 0.3223, 0.6262, 0.9642], ["O", 0.8333, 0.5369, 0.8823], ["O", 0.1725, 0.5129, 0.9256], ["O", 0.3384, 0.7048, 0.5906], ["O", 0.9827, 0.0122, 0.9652], ["O", 0.0826, 0.3489, 0.8152], ["O", 0.936, 0.0956, 0.8631], ["Nb", 0.4855, 0.3552, 0.9423], ["O", 0.3208, 0.8268, 0.9149], ["P", 0.1032, 0.8432, 0.782], ["O", 0.0011, 0.0448, 0.817], ["O", 0.3312, 0.8394, 0.633], ["Nb", 0.8268, 0.9808, 0.9386], ["O", 0.013, 0.9463, 0.7004], ["O", 0.7245, 0.003, 0.7088], ["O", 0.9859, 0.2924, 0.6299], ["O", 0.1689, 0.3532, 0.9664], ["O", 0.4723, 0.7624, 0.7379], ["P", 0.627, 0.6583, 0.8097], ["O", 0.3361, 0.3915, 0.7746], ["O", 0.5165, 0.4945, 0.6401], ["O", 0.1384, 0.5149, 0.6879], ["O", 0.8428, 0.1542, 0.7594], ["Nb", 0.4998, 0.3712, 0.8232], ["O", 0.8136, 0.1222, 0.5904], ["O", 0.9666, 0.1723, 0.9138], ["Nb", 0.2074, 0.6864, 0.6635], ["O", 0.512, 0.0263, 0.9668], ["O", 0.837, 0.8822, 0.7426], ["O", 0.9613, 0.462, 0.7734], ["O", 0.941, 0.4899, 0.8323], ["O", 0.9638, 0.0014, 0.5916], ["O", 0.5291, 0.4926, 0.5898], ["O", 0.2337, 0.4918, 0.733], ["O", 0.9904, 0.5196, 0.9661], ["O", 0.2193, 0.5364, 0.635], ["Nb", 0.3871, 0.5753, 0.7616], ["O", 0.8734, 0.6674, 0.5922], ["O", 0.1151, 0.3329, 0.8729], ["O", 0.2782, 0.3845, 0.6923], ["O", 0.2014, 0.8406, 0.5904], ["Nb", 0.2857, 0.1909, 0.7644], ["O", 0.5359, 0.5408, 0.7369], ["O", 0.6916, 0.8535, 0.5897], ["O", 0.6802, 0.0317, 0.921], ["O", 0.4457, 0.2329, 0.6449], ["Nb", 0.544, 0.3564, 0.6136], ["P", 0.9069, 0.5698, 0.613], ["O", 0.8549, 0.266, 0.878], ["P", 0.6156, 0.5623, 0.7106], ["Nb", 0.8092, 0.4028, 0.8607], ["O", 0.804, 0.3463, 0.9266], ["Nb", 0.3948, 0.3577, 0.6632], ["O", 0.0128, 0.6697, 0.9209], ["O", 0.2675, 0.598, 0.7854], ["O", 0.024, 0.2731, 0.7106], ["O", 0.9789, 0.8283, 0.8448], ["P", 0.2564, 0.4752, 0.9456], ["O", 0.5497, 0.4289, 0.6923], ["O", 0.964, 0.4947, 0.5919], ["Nb", 0.842, 0.5306, 0.9385], ["O", 0.1322, 0.7399, 0.7981], ["O", 0.6733, 0.5453, 0.8031], ["O", 0.3738, 0.2048, 0.5918], ["O", 0.7798, 0.6182, 0.7136], ["O", 0.4741, 0.9747, 0.591], ["O", 0.6823, 0.8497, 0.9656], ["O", 0.3508, 0.2024, 0.9672], ["O", 0.656, 0.3419, 0.9677], ["O", 0.9551, 0.827, 0.7925], ["Nb", 0.9107, 0.0973, 0.7343], ["O", 0.5097, 0.5721, 0.8312], ["O", 0.6521, 0.31, 0.588], ["O", 0.193, 0.8308, 0.9666], ["O", 0.6101, 0.6877, 0.6941], ["O", 0.2229, 0.9989, 0.7846], ["P", 0.9301, 0.8789, 0.822], ["O", 0.5102, 0.2078, 0.9241], ["P", 0.1662, 0.4143, 0.706], ["O", 0.1253, 0.7599, 0.6823], ["O", 0.6583, 0.4979, 0.9255], ["O", 0.096, 0.1321, 0.7511], ["O", 0.2297, 0.3085, 0.6397], ["O", 0.8102, 0.1644, 0.9663], ["O", 0.1843, 0.3727, 0.5939], ["P", 0.9649, 0.2134, 0.8849], ["O", 0.3747, 0.1954, 0.7354], ["O", 0.7561, 0.8086, 0.8199], ["O", 0.0256, 0.6494, 0.633], ["O", 0.8334, 0.654, 0.9668], ["O", 0.404, 0.7886, 0.6809], ["P", 0.3364, 0.8393, 0.603], ["O", 0.3496, 0.4291, 0.9295], ["O", 0.0733, 0.8015, 0.7516], ["O", 0.4551, 0.2536, 0.7947], ["Nb", 0.6486, 0.1595, 0.9399], ["P", 0.1424, 0.377, 0.6262], ["Nb", 0.9392, 0.8124, 0.7246], ["O", 0.8059, 0.9766, 0.6342], ["Nb", 0.0709, 0.5266, 0.8007], ["O", 0.5646, 0.6949, 0.7851], ["O", 0.3002, 0.2779, 0.837], ["Nb", 0.1914, 0.7114, 0.9368], ["O", 0.5125, 0.4975, 0.9699], ["P", 0.8206, 0.9916, 0.605], ["Nb", 0.5559, 0.8272, 0.705]]}, "structure_after_r2scan": {"lattice_angstrom": [[9.228, 5.328, 0.0], [-9.228, 5.328, 0.0], [0.0, 0.0, 49.1]], "sites_fractional": [["Si", 0.9908, 0.4958, 0.5585], ["Si", 0.1695, 0.8347, 0.5572], ["Si", 0.996, 0.0011, 0.5584], ["Si", 0.1666, 0.338, 0.5609], ["Si", 0.3327, 0.6681, 0.5575], ["Si", 0.3388, 0.1732, 0.559], ["Si", 0.5053, 0.4982, 0.5577], ["Si", 0.6696, 0.8339, 0.5568], ["Si", 0.4968, 0.9968, 0.5578], ["Si", 0.6626, 0.3272, 0.5557], ["Si", 0.8381, 0.6646, 0.559], ["Si", 0.8294, 0.1587, 0.5577], ["C", 0.1624, 0.663, 0.5455], ["C", 0.3339, 0.0026, 0.5453], ["C", 0.1666, 0.1692, 0.5477], ["C", 0.3352, 0.5011, 0.547], ["C", 0.5005, 0.8324, 0.5451], ["C", 0.4999, 0.333, 0.5434], ["C", 0.6712, 0.6674, 0.5461], ["C", 0.8335, 0.9986, 0.5434], ["C", 0.6649, 0.1607, 0.5451], ["C", 0.83, 0.4979, 0.5446], ["C", 0.0018, 0.8352, 0.5467], ["C", 0.9973, 0.3315, 0.5471], ["Si", 0.1653, 0.6654, 0.5069], ["Si", 0.3337, 0.0012, 0.5068], ["Si", 0.1667, 0.1675, 0.5078], ["Si", 0.3335, 0.4999, 0.5074], ["Si", 0.5003, 0.8334, 0.5066], ["Si", 0.4996, 0.3331, 0.5061], ["Si", 0.668, 0.6665, 0.5071], ["Si", 0.8335, 0.9999, 0.5061], ["Si", 0.6659, 0.1647, 0.5066], ["Si", 0.8326, 0.5, 0.5065], ["Si", 0.0002, 0.8338, 0.5072], ["Si", 0.9995, 0.3328, 0.5075], ["C", 0.1667, 0.5, 0.4941], ["C", 0.3333, 0.8333, 0.4941], ["C", 0.1667, 1.0, 0.4941], ["C", 0.3333, 0.3333, 0.4941], ["C", 0.5, 0.6667, 0.4941], ["C", 0.5, 0.1667, 0.4941], ["C", 0.6667, 0.5, 0.4941], ["C", 0.8333, 0.8333, 0.4941], ["C", 0.6667, 1.0, 0.4941], ["C", 0.8333, 0.3333, 0.4941], ["C", 0.0, 0.6667, 0.4941], ["C", 0.0, 0.1667, 0.4941], ["Si", 0.1667, 0.5, 0.4556], ["Si", 0.3333, 0.8333, 0.4556], ["Si", 0.1667, 1.0, 0.4556], ["Si", 0.3333, 0.3333, 0.4556], ["Si", 0.5, 0.6667, 0.4556], ["Si", 0.5, 0.1667, 0.4556], ["Si", 0.6667, 0.5, 0.4556], ["Si", 0.8333, 0.8333, 0.4556], ["Si", 0.6667, 1.0, 0.4556], ["Si", 0.8333, 0.3333, 0.4556], ["Si", 0.0, 0.6667, 0.4556], ["Si", 0.0, 0.1667, 0.4556], ["C", 0.1667, 0.6667, 0.4427], ["C", 0.3333, 0.0, 0.4427], ["C", 0.1667, 0.1667, 0.4427], ["C", 0.3333, 0.5, 0.4427], ["C", 0.5, 0.8333, 0.4427], ["C", 0.5, 0.3333, 0.4427], ["C", 0.6667, 0.6667, 0.4427], ["C", 0.8333, 0.0, 0.4427], ["C", 0.6667, 0.1667, 0.4427], ["C", 0.8333, 0.5, 0.4427], ["C", 0.0, 0.8333, 0.4427], ["C", 0.0, 0.3333, 0.4427], ["Si", 0.1667, 0.6667, 0.4043], ["Si", 0.3333, 0.0, 0.4043], ["Si", 0.1667, 0.1667, 0.4043], ["Si", 0.3333, 0.5, 0.4043], ["Si", 0.5, 0.8333, 0.4043], ["Si", 0.5, 0.3333, 0.4043], ["Si", 0.6667, 0.6667, 0.4043], ["Si", 0.8333, 0.0, 0.4043], ["Si", 0.6667, 0.1667, 0.4043], ["Si", 0.8333, 0.5, 0.4043], ["Si", 0.0, 0.8333, 0.4043], ["Si", 0.0, 0.3333, 0.4043], ["C", 1.0, 0.5, 0.3916], ["C", 0.1667, 0.8333, 0.3916], ["C", 0.0, 0.0, 0.3916], ["C", 0.1667, 0.3333, 0.3916], ["C", 0.3333, 0.6667, 0.3916], ["C", 0.3333, 0.1667, 0.3916], ["C", 0.5, 0.5, 0.3916], ["C", 0.6667, 0.8333, 0.3916], ["C", 0.5, 1.0, 0.3916], ["C", 0.6667, 0.3333, 0.3916], ["C", 0.8333, 0.6667, 0.3916], ["C", 0.8333, 0.1667, 0.3916], ["Si", 1.0, 0.5, 0.353], ["Si", 0.1667, 0.8333, 0.353], ["Si", 0.0, 0.0, 0.353], ["Si", 0.1667, 0.3333, 0.353], ["Si", 0.3333, 0.6667, 0.353], ["Si", 0.3333, 0.1667, 0.353], ["Si", 0.5, 0.5, 0.353], ["Si", 0.6667, 0.8333, 0.353], ["Si", 0.5, 1.0, 0.353], ["Si", 0.6667, 0.3333, 0.353], ["Si", 0.8333, 0.6667, 0.353], ["Si", 0.8333, 0.1667, 0.353], ["C", 0.1667, 0.6667, 0.3402], ["C", 0.3333, 0.0, 0.3402], ["C", 0.1667, 0.1667, 0.3402], ["C", 0.3333, 0.5, 0.3402], ["C", 0.5, 0.8333, 0.3402], ["C", 0.5, 0.3333, 0.3402], ["C", 0.6667, 0.6667, 0.3402], ["C", 0.8333, 0.0, 0.3402], ["C", 0.6667, 0.1667, 0.3402], ["C", 0.8333, 0.5, 0.3402], ["C", 0.0, 0.8333, 0.3402], ["C", 0.0, 0.3333, 0.3402], ["H", 0.1667, 0.6667, 0.3184], ["H", 0.3333, 0.0, 0.3184], ["H", 0.1667, 0.1667, 0.3184], ["H", 0.3333, 0.5, 0.3184], ["H", 0.5, 0.8333, 0.3184], ["H", 0.5, 0.3333, 0.3184], ["H", 0.6667, 0.6667, 0.3184], ["H", 0.8333, 0.0, 0.3184], ["H", 0.6667, 0.1667, 0.3184], ["H", 0.8333, 0.5, 0.3184], ["H", 0.0, 0.8333, 0.3184], ["H", 0.0, 0.3333, 0.3184], ["Si", 0.996, 0.5015, 0.9995], ["Si", 0.1699, 0.8332, 0.9993], ["Si", 0.9963, 0.0016, 0.9984], ["Si", 0.1649, 0.3343, 0.0008], ["Si", 0.3326, 0.6599, 0.9999], ["Si", 0.3348, 0.1714, 0.0001], ["Si", 0.505, 0.5002, 0.0022], ["Si", 0.6689, 0.8358, 0.9991], ["Si", 0.5003, 0.0041, 0.9997], ["Si", 0.6645, 0.3346, 0.0014], ["Si", 0.8328, 0.6655, 0.0], ["Si", 0.8287, 0.1664, 0.9995], ["C", 0.1679, 0.6649, 0.0122], ["C", 0.3328, 0.002, 0.0123], ["C", 0.1646, 0.167, 0.0118], ["C", 0.3341, 0.4982, 0.0132], ["C", 0.4977, 0.8319, 0.0109], ["C", 0.4997, 0.3328, 0.0146], ["C", 0.6689, 0.6704, 0.0131], ["C", 0.8324, 0.0018, 0.0128], ["C", 0.6656, 0.1681, 0.0135], ["C", 0.832, 0.4999, 0.0136], ["C", 0.0017, 0.8351, 0.0112], ["C", 0.9981, 0.3341, 0.012], ["Si", 0.1669, 0.6662, 0.0509], ["Si", 0.3332, 0.0006, 0.0508], ["Si", 0.1658, 0.1663, 0.0508], ["Si", 0.3333, 0.4997, 0.0515], ["Si", 0.4993, 0.8328, 0.0505], ["Si", 0.5, 0.3328, 0.052], ["Si", 0.6677, 0.6679, 0.0512], ["Si", 0.8332, 0.0002, 0.0509], ["Si", 0.6665, 0.1669, 0.0514], ["Si", 0.833, 0.4998, 0.0514], ["Si", 0.0003, 0.8339, 0.0504], ["Si", 0.999, 0.3331, 0.0508], ["C", 0.1667, 0.5, 0.064], ["C", 0.3333, 0.8333, 0.064], ["C", 0.1667, 1.0, 0.064], ["C", 0.3333, 0.3333, 0.064], ["C", 0.5, 0.6667, 0.064], ["C", 0.5, 0.1667, 0.064], ["C", 0.6667, 0.5, 0.064], ["C", 0.8333, 0.8333, 0.064], ["C", 0.6667, 1.0, 0.064], ["C", 0.8333, 0.3333, 0.064], ["C", 0.0, 0.6667, 0.064], ["C", 0.0, 0.1667, 0.064], ["Si", 0.1667, 0.5, 0.1026], ["Si", 0.3333, 0.8333, 0.1026], ["Si", 0.1667, 1.0, 0.1026], ["Si", 0.3333, 0.3333, 0.1026], ["Si", 0.5, 0.6667, 0.1026], ["Si", 0.5, 0.1667, 0.1026], ["Si", 0.6667, 0.5, 0.1026], ["Si", 0.8333, 0.8333, 0.1026], ["Si", 0.6667, 1.0, 0.1026], ["Si", 0.8333, 0.3333, 0.1026], ["Si", 0.0, 0.6667, 0.1026], ["Si", 0.0, 0.1667, 0.1026], ["C", 0.1667, 0.6667, 0.1154], ["C", 0.3333, 0.0, 0.1154], ["C", 0.1667, 0.1667, 0.1154], ["C", 0.3333, 0.5, 0.1154], ["C", 0.5, 0.8333, 0.1154], ["C", 0.5, 0.3333, 0.1154], ["C", 0.6667, 0.6667, 0.1154], ["C", 0.8333, 0.0, 0.1154], ["C", 0.6667, 0.1667, 0.1154], ["C", 0.8333, 0.5, 0.1154], ["C", 0.0, 0.8333, 0.1154], ["C", 0.0, 0.3333, 0.1154], ["Si", 0.1667, 0.6667, 0.1539], ["Si", 0.3333, 0.0, 0.1539], ["Si", 0.1667, 0.1667, 0.1539], ["Si", 0.3333, 0.5, 0.1539], ["Si", 0.5, 0.8333, 0.1539], ["Si", 0.5, 0.3333, 0.1539], ["Si", 0.6667, 0.6667, 0.1539], ["Si", 0.8333, 0.0, 0.1539], ["Si", 0.6667, 0.1667, 0.1539], ["Si", 0.8333, 0.5, 0.1539], ["Si", 0.0, 0.8333, 0.1539], ["Si", 0.0, 0.3333, 0.1539], ["C", 1.0, 0.5, 0.1666], ["C", 0.1667, 0.8333, 0.1666], ["C", 0.0, 0.0, 0.1666], ["C", 0.1667, 0.3333, 0.1666], ["C", 0.3333, 0.6667, 0.1666], ["C", 0.3333, 0.1667, 0.1666], ["C", 0.5, 0.5, 0.1666], ["C", 0.6667, 0.8333, 0.1666], ["C", 0.5, 1.0, 0.1666], ["C", 0.6667, 0.3333, 0.1666], ["C", 0.8333, 0.6667, 0.1666], ["C", 0.8333, 0.1667, 0.1666], ["Si", 1.0, 0.5, 0.2051], ["Si", 0.1667, 0.8333, 0.2051], ["Si", 0.0, 0.0, 0.2051], ["Si", 0.1667, 0.3333, 0.2051], ["Si", 0.3333, 0.6667, 0.2051], ["Si", 0.3333, 0.1667, 0.2051], ["Si", 0.5, 0.5, 0.2051], ["Si", 0.6667, 0.8333, 0.2051], ["Si", 0.5, 1.0, 0.2051], ["Si", 0.6667, 0.3333, 0.2051], ["Si", 0.8333, 0.6667, 0.2051], ["Si", 0.8333, 0.1667, 0.2051], ["C", 0.1667, 0.6667, 0.218], ["C", 0.3333, 0.0, 0.218], ["C", 0.1667, 0.1667, 0.218], ["C", 0.3333, 0.5, 0.218], ["C", 0.5, 0.8333, 0.218], ["C", 0.5, 0.3333, 0.218], ["C", 0.6667, 0.6667, 0.218], ["C", 0.8333, 0.0, 0.218], ["C", 0.6667, 0.1667, 0.218], ["C", 0.8333, 0.5, 0.218], ["C", 0.0, 0.8333, 0.218], ["C", 0.0, 0.3333, 0.218], ["H", 0.1667, 0.6667, 0.2398], ["H", 0.3333, 0.0, 0.2398], ["H", 0.1667, 0.1667, 0.2398], ["H", 0.3333, 0.5, 0.2398], ["H", 0.5, 0.8333, 0.2398], ["H", 0.5, 0.3333, 0.2398], ["H", 0.6667, 0.6667, 0.2398], ["H", 0.8333, 0.0, 0.2398], ["H", 0.6667, 0.1667, 0.2398], ["H", 0.8333, 0.5, 0.2398], ["H", 0.0, 0.8333, 0.2398], ["H", 0.0, 0.3333, 0.2398], ["O", 0.6122, 0.2757, 0.842], ["Nb", 0.1036, 0.1824, 0.8354], ["O", 0.7528, 0.4673, 0.6261], ["O", 0.8205, 0.8424, 0.9175], ["O", 0.3209, 0.6237, 0.9641], ["O", 0.8336, 0.5132, 0.8738], ["O", 0.1694, 0.5078, 0.9257], ["O", 0.3319, 0.6982, 0.591], ["O", 0.9819, 0.0085, 0.9654], ["O", 0.0872, 0.3042, 0.8123], ["O", 0.9297, 0.0652, 0.8606], ["Nb", 0.4844, 0.3502, 0.9422], ["O", 0.3138, 0.8214, 0.9149], ["P", 0.0949, 0.7953, 0.7729], ["O", 0.9982, 0.9945, 0.8149], ["O", 0.3179, 0.8232, 0.6338], ["Nb", 0.8248, 0.969, 0.939], ["O", 0.0477, 0.9356, 0.6896], ["O", 0.7151, 0.9699, 0.7078], ["O", 0.9775, 0.2922, 0.6307], ["O", 0.1681, 0.3515, 0.9666], ["O", 0.4788, 0.7348, 0.737], ["P", 0.6317, 0.6045, 0.8072], ["O", 0.3534, 0.354, 0.7688], ["O", 0.4941, 0.4691, 0.6403], ["O", 0.1325, 0.4772, 0.6866], ["O", 0.8303, 0.0597, 0.7617], ["Nb", 0.4969, 0.3152, 0.8195], ["O", 0.8124, 0.1199, 0.5907], ["O", 0.9738, 0.1483, 0.9114], ["Nb", 0.1923, 0.6536, 0.664], ["O", 0.5133, 0.0241, 0.9669], ["O", 0.8631, 0.844, 0.7307], ["O", 0.9652, 0.3913, 0.7683], ["O", 0.9393, 0.4452, 0.8258], ["O", 0.9631, 0.9993, 0.5917], ["O", 0.5283, 0.4899, 0.5902], ["O", 0.2463, 0.4653, 0.7298], ["O", 0.9894, 0.5152, 0.9665], ["O", 0.2161, 0.526, 0.6352], ["Nb", 0.3984, 0.5393, 0.7592], ["O", 0.8711, 0.6637, 0.5925], ["O", 0.1283, 0.2921, 0.8698], ["O", 0.2413, 0.3142, 0.6919], ["O", 0.1953, 0.8352, 0.5909], ["Nb", 0.2918, 0.1461, 0.7595], ["O", 0.5659, 0.5327, 0.7341], ["O", 0.6903, 0.8513, 0.5902], ["O", 0.6835, 0.026, 0.9211], ["O", 0.4361, 0.2107, 0.6431], ["Nb", 0.5377, 0.3478, 0.6133], ["P", 0.901, 0.5629, 0.6128], ["O", 0.8792, 0.2585, 0.8767], ["P", 0.6173, 0.5458, 0.7053], ["Nb", 0.8135, 0.3699, 0.8557], ["O", 0.804, 0.3399, 0.9261], ["Nb", 0.3743, 0.3224, 0.6624], ["O", 0.0028, 0.6562, 0.9201], ["O", 0.2754, 0.5529, 0.7834], ["O", 0.007, 0.2488, 0.7145], ["O", 0.0053, 0.7783, 0.836], ["P", 0.2553, 0.4732, 0.9458], ["O", 0.5292, 0.4011, 0.6902], ["O", 0.9593, 0.4888, 0.5919], ["Nb", 0.8377, 0.5218, 0.9395], ["O", 0.1143, 0.6814, 0.7875], ["O", 0.6712, 0.4887, 0.799], ["O", 0.3678, 0.2012, 0.5916], ["O", 0.7784, 0.5994, 0.7007], ["O", 0.4667, 0.9677, 0.592], ["O", 0.6807, 0.8454, 0.9661], ["O", 0.351, 0.2004, 0.9673], ["O", 0.6584, 0.3391, 0.9675], ["O", 0.953, 0.7892, 0.785], ["Nb", 0.9087, 0.0472, 0.7328], ["O", 0.5151, 0.5194, 0.8288], ["O", 0.6477, 0.3027, 0.5881], ["O", 0.1893, 0.8254, 0.9664], ["O", 0.5858, 0.6592, 0.6903], ["O", 0.2206, 0.9473, 0.7774], ["P", 0.9396, 0.8292, 0.8163], ["O", 0.5099, 0.2022, 0.9247], ["P", 0.153, 0.374, 0.7059], ["O", 0.0877, 0.7037, 0.6853], ["O", 0.6587, 0.4903, 0.9246], ["O", 0.1044, 0.0984, 0.7473], ["O", 0.2131, 0.2899, 0.6385], ["O", 0.8105, 0.1623, 0.9665], ["O", 0.1729, 0.3658, 0.5937], ["P", 0.9736, 0.1872, 0.8824], ["O", 0.3784, 0.1452, 0.7304], ["O", 0.7647, 0.7492, 0.8182], ["O", 0.0178, 0.6383, 0.6334], ["O", 0.8314, 0.6492, 0.9672], ["O", 0.3749, 0.761, 0.6817], ["P", 0.3282, 0.8312, 0.6037], ["O", 0.3497, 0.4281, 0.9299], ["O", 0.0678, 0.7631, 0.7425], ["O", 0.4484, 0.1973, 0.7908], ["Nb", 0.6512, 0.1543, 0.94], ["P", 0.133, 0.3648, 0.6258], ["Nb", 0.9691, 0.7815, 0.7091], ["O", 0.81, 0.9767, 0.6343], ["Nb", 0.0698, 0.4757, 0.7955], ["O", 0.5715, 0.6513, 0.7836], ["O", 0.2987, 0.2266, 0.8336], ["Nb", 0.1835, 0.705, 0.9366], ["O", 0.5153, 0.4933, 0.9697], ["P", 0.8203, 0.9893, 0.605], ["Nb", 0.5441, 0.8029, 0.7036]]}, "definitions": "The barrier for holes is the channel's valence edge less the insulator's, and that for electrons is the insulator's conduction edge less the channel's. By our own rule, the glass's valence edge passes over one filled level for every 20 anions, which in oxides usually puts it 0.2 to 0.7 eV under the highest, and with nitrogen can put it further. Its conduction edge passes over up to as many empty levels that are spread over fewer than ten atoms.", "run_times": ["r²SCAN and HSE06 on the channel's crystal (8 atoms): 8 s on 16 vCPUs (Intel Xeon).", "melt, quench and vibrations of the glass with PET-MAD, 6 runs (105 atoms): 1,366 to 2,475 s each on 4 vCPUs (AMD EPYC).", "r²SCAN relaxation of the glass in the DFT code, 6 runs (105 atoms): 176 to 1,262 s each on 16 vCPUs (AMD EPYC, Intel Xeon).", "levels of the glass in the DFT code, once with HSE06 and twice with dielectric-dependent PBE0, 6 runs (105 atoms): 277 to 709 s each on 16 vCPUs (AMD EPYC, Intel Xeon).", "melt and quench of the insulator on the channel with PET-MAD, 10 runs (278 atoms): 861 to 1,736 s each on 16 vCPUs (AMD EPYC, Intel Xeon).", "r²SCAN relaxation of the stack in the DFT code, 10 runs (374 atoms): 336 to 1,596 s each on 16 vCPUs (AMD EPYC, Intel Xeon)."]}